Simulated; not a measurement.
{"formula": "SrB6", "space_group": "Pm-3m", "property": "orbital make-up of the electronic states", "method": {"name": "r²SCAN, with Löwdin's projections of the states", "program": "our DFT code", "known_error": "In our tests on 61 crystals, our DFT code and VASP agreed within 0.05 eV on a centre and 1 point on a share nine times in ten, but another choice of orbitals often changes a share by 10 to 60% of itself, and typically moves a centre by 0.1 eV, or by 0.3 for an early metal's d and 0.7 for a metal's p."}, "notes": ["Our DFT code projects the states on free atoms' orbitals, made orthogonal by Löwdin's method, and our own script averages over energy, so counts and shares are approximate.", "A shell's centre is the mean energy of the middle 80% of its filled states, over all its element's atoms, and its marks are the means around their 10% and 90% points. Its count includes its share of the bonds, so a formally empty shell has one too.", "Energies are from the Fermi level, and states are counted down to −17 eV. A shell may have gaps between its marks, so its centre is a mean and needn't be a level. Weight in a distant band can pull a mark far out, and the centre too.", "Densities of states are of both spins, and are converged to about 5%, except beside narrow peaks and in dips. Those at the Fermi level are averaged over about 0.1 eV, so beside a steep edge they take in its tail.", "The rest of the states lies in shells that aren't named, such as most elements' outer s, or in no orbital, as between the atoms. Most metals' empty p shells aren't projected on, so their neighbours' counts and shares take in part of that weight.", "The empty d shell of Sr is projected on for the shares, and not for the counts.", "The d shell of Sr is wide enough to take in part of the neighbours' states, so its weight at the Fermi level can be too high."], "caution": "The crystal's structure or ground state is in some doubt; see the notes after the results.", "structure": {"cell": {"a": 4.189}, "sites": [["Sr", "1a", 0, 0, 0], ["B", "6f", 0.2035, 0.5, 0.5]], "relaxed_in": "r²SCAN", "starting_structure": "a measured one from the Crystallography Open Database"}, "values": {"filled_shells": {"B 2p": {"electrons_per_atom": 2.5, "centre_eV": -4.34, "lower_mark_eV": -10.4, "upper_mark_eV": -1.5}}, "states_at_the_fermi_level_per_eV_per_atom": 0.009, "mean_states_per_eV_per_atom_in_ranges_from_the_fermi_level": {"−1.5 to 0 eV": 0.15, "−0.3 to 0 eV": 0.023, "0 to 0.3 eV": 0.009, "0 to 1.5 eV": 0.035}, "shares_at_the_fermi_level_percent": {"B 2p": 79, "Sr 4d": 20, "the rest": 1}, "states_at_the_fermi_level_per_eV_per_atom_of_its_element": {"Sr 4d": 0.013, "B 2p": 0.008}}, "ground_state": {"method": "r²SCAN", "program": "our DFT code", "energy_above_hull_meV_per_atom": 0, "magnetic_order": "none"}, "notes_on_the_results": {"notes": ["Within 1.5 eV of the Fermi level the density of states, per eV and atom and averaged over about 0.1 eV, is highest (0.47) at the lower end of that range. Within 1.5 eV of the Fermi level it is lowest (0.004) at +0.05 eV.", "The remaining notes are on the crystal's structure and ground state.", "The ground state's bands, in r²SCAN, touch or overlap only slightly, and that functional can close a real gap."]}, "run_times": {"this_property": ["Our DFT code, r²SCAN single point with density of states, 2 runs (7 atoms, 7×7×7 k-mesh, 16×16×16 k-mesh for the density of states): 7 to 8 s each on 4 vCPUs (Intel Xeon).", "Of these, the runs added for the analysis of the shells used 28 vCPU-seconds.", "Of these, the runs added for the analysis of the Fermi level used 32 vCPU-seconds."]}}